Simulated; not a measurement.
{"formula": "YMgO(BO3)", "space_group": "Pnma", "property": "lattice thermal conductivity", "of": {"temperature_K": 300}, "method": {"name": "the phonons' Boltzmann equation with three-phonon, four-phonon and isotope scattering, and wave-like tunnelling between branches, on forces from r²SCAN", "program": "The DFT code, phono3py 4.13 and FourPhonon 1.3, with our own scripts for the force constants", "known_error": "In our tests near 300 K, some in PBEsol, crystals that were too anharmonic for this method or had imaginary modes came out at 0.3 to 4 times the measured value."}, "notes": ["The crystal is taken as perfectly ordered, and any mixing of its elements on one kind of site, as in a solid solution, would usually lower the conductivity, and greatly if their masses differ widely.", "An element's sites are numbered in the order in which the structure lists them.", "Wavevectors q are in the reciprocal axes of the conventional cell.", "The remaining notes are on the crystal's structure and ground state.", "The gap in r²SCAN is typically 20 to 30% too narrow, by our tests."], "caution": "Some of these results are doubtful; see the notes after them.", "structure": {"cell": {"a": 9.782, "b": 3.459, "c": 9.491}, "sites": [["Mg", "4c", 0.0884, 0.25, 0.1953], ["Y", "4c", 0.1203, 0.25, 0.5925], ["B", "4c", 0.1764, 0.25, 0.8821], ["O", "4c", 0.0104, 0.25, 0.386], ["O", "4c", 0.0404, 0.25, 0.8436], ["O", "4c", 0.2169, 0.25, 0.0224], ["O", "4c", 0.2732, 0.25, 0.7745]], "relaxed_in": "r²SCAN", "starting_structure": "a guess, made by putting other elements into a known structure and scaling its cell"}, "values": {"conductivity_W_per_m_K": null}, "ground_state": {"method": "r²SCAN", "program": "dft", "energy_above_hull_meV_per_atom": 60, "magnetic_order": "none"}, "notes_on_the_results": {"notes": ["The conductivity isn't settled, since at 300 K the calculated widths of its phonons are on average 21.5% of their frequencies, counting none as over 100%, and we trust this perturbation theory only up to 8%. The fitted force constants give no imaginary phonon.", "The solution itself came to 1.49 W/(m K), as a mean over directions. That and the figures below may be far off, and count as no values. In our tests, crystals that were too anharmonic mostly came out at 0.4 to 0.9 times their measured conductivities, but CuI at 4 times. The force constants were fitted to the forces in 50 randomly displaced supercells, with Born charges found by perturbation theory with r²SCAN.", "By direction, the solution came to 1.27 W/(m K) along a, 1.70 along b and 1.50 along c. These values by direction aren't settled, since the mesh of phonons is too coarse for them.", "The heat capacity is 2.46 MJ/(m³ K). In displacements as large as classical thermal motion's, the cubic forces are 13% of the harmonic ones. The strongest bonds set that figure, which says little of a loosely held atom. Over all the modes, most of which carry little heat, the phonons' widths are on average 21.5% of their frequencies. Four-phonon collisions make 25% of the scattering of those that carry the heat.", "Half of the heat is carried by phonons below 59 cm⁻¹, and nine tenths below 454, in a spectrum that reaches 1370 and whose widest gap runs from 927 to 1179. Half is carried by free paths of over 12 nm, in modes that hold 0.30% of the heat capacity. Half is carried by phonons that are faster than 3.4 km/s, and half by those that live longer than 3.0 ps. These medians follow whichever modes still carry the heat, so more scattering can raise them.", "By frequency, in steps of 100 cm⁻¹ from zero, the shares of the heat are 64, 11, 9, 3, 5 and 4%, with 4% above 600. By branch, counted from the lowest at each wavevector, the first 6 carry 22, 22, 16, 2, 0 and 0%, and the other 78 together 37%.", "These are the 8 modes with the largest shares of the heat on this mesh of 275 wavevectors, each with its number of equivalent wavevectors, its frequency, speed and lifetime, and their joint share: branch 3 at q = (0, 0, 1/5), ×2, 59 cm⁻¹, 8.1 km/s, 8.2 ps, 8.9%; branch 2 at q = (1/5, 1/11, 0), ×4, 44 cm⁻¹, 3.8 km/s, 15 ps, 7.3%; branch 1 at q = (0, 1/11, 0), ×2, 29 cm⁻¹, 3.3 km/s, 26 ps, 6.5%; branch 3 at q = (1/5, 0, 0), ×2, 52 cm⁻¹, 7.4 km/s, 4.4 ps, 3.9%; branch 1 at q = (1/5, 1/11, 1/5), ×8, 52 cm⁻¹, 3.6 km/s, 4.5 ps, 3.5%; branch 2 at q = (1/5, 0, 1/5), ×4, 44 cm⁻¹, 4.2 km/s, 6.5 ps, 3.4%; branch 2 at q = (0, 1/11, 0), ×2, 31 cm⁻¹, 3.6 km/s, 7.8 ps, 2.3%; branch 1 at q = (1/5, 0, 0), ×2, 24 cm⁻¹, 3.4 km/s, 12 ps, 2.2%. The modes nearest Γ also stand for the longer waves that the mesh misses, so their shares, and those of the lowest frequencies, depend on the mesh. The four-phonon rates are sampled at random, so the lifetime and share of a mode that is scattered mostly that way can be far off.", "It would be 43% higher without four-phonon scattering, 3% higher with one isotope of each element, and the same by relaxation times, which treat every collision as resisting the flow. Tunnelling between modes gives 37% of it, or 0.56 W/(m K), which is left out of the shares of the heat above. Our own correction for the longest sound waves, which phono3py's mesh samples poorly, gives 12% of the conductivity. In grains of 100 nm, whose walls scatter every phonon, it is 1.31 W/(m K), or 88% as much. That includes 0.56 W/(m K) of tunnelling, which was calculated again with the walls' scattering added to the modes' widths. Of the heat in those grains, tunnelling aside, half is carried below 69 cm⁻¹ and nine tenths below 486, and the lowest three branches carry 52%. Tunnelling isn't calculated again for the mean values without four-phonon scattering and with one isotope of each element, but is held at 0.56 W/(m K).", "By the fitted force constants, the lowest optical mode at Γ is 60 cm⁻¹, moving the atoms mostly along b, with 65% of its kinetic energy on O (59% on O4) and 31% on Mg; and the lowest mode of the waves that double the cell, at q = (1/2, 0, 0), is 53 cm⁻¹, moving the atoms mostly along b, with 61% of its kinetic energy on O (48% on O4) and 27% on Y. A mode can be low because its atoms are heavy, so these shares needn't show which atom is held most loosely.", "At 300 K its phonons are strongly damped. Heat then also shifts their frequencies, which is left out, and can change the value by a third or more.", "A separate calculation of its harmonic spectrum, by frozen waves, found no imaginary mode at its own wavevectors."]}, "run_times": {"this_property": ["Drawing of randomly displaced supercells: 3 s on 4 vCPUs (Intel Xeon).", "r²SCAN single point, 54 runs: from 7 s (140 atoms, 1 k-point) to 35 s (140 atoms, 2×2×2 k-mesh) on 16 vCPUs (AMD EPYC), summing to 11 min.", "r²SCAN DFPT permittivity and Born charges with their ground state (28 atoms, 32 k-points, further k-points of its own for the field's response): 17 s on 16 vCPUs (AMD EPYC).", "phono3py and FourPhonon, phonon Boltzmann transport with three-phonon scattering and randomly sampled four-phonon processes, after a fit of force constants to given forces (28 atoms, 275 three-phonon q-points): 5.4 min on 16 vCPUs (AMD EPYC).", "Together these used 4.6 vCPU-hours."]}}